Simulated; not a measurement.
{"formula": "Cs2Te2", "space_group": "Pbam", "property": "point defect", "of": {"defect": "F on Te's site"}, "method": {"name": "r²SCAN+rVV10 supercell at one k-point, searched from several starting structures in PBEsol, corrected for its size, and set against HSE06's band edges", "program": "VASP 6.6.1, with our DFT code for the band edges and the permittivity, and pydefect 0.10.1 for the correction", "known_error": "Twenty donors' levels were 0.15 eV from measured ones on average, but the seven deeper than 0.1 eV were 0.4 off and the worst 1.4, and localised holes were up to 0.8 eV too deep; formation energies were 0.5 eV off for Schottky and Frenkel pairs, nearly all in halides, and a like calculation of neutral oxygen vacancies was 0.8 eV off."}, "notes": ["Charges from +1 to −1 were calculated, in a supercell of 48 atoms whose images lie 12.1 Å apart. There, at one mean-value k-point, away from Γ, VASP relaxed eleven defect structures with PBEsol, and then, with r²SCAN+rVV10, the best at each charge that the defect held. A relaxation stops, often at its first step in the second functional, once it is predicted to gain under 4 meV more in the first or 8 meV in the second, and that gain is counted. One that runs out of steps may have up to 50 meV left. The size correction (after Kumagai and Oba) uses a static permittivity of 6.8 to 9.4 by axis.", "F₂ is taken as no richer than at 1000 K and 1 bar, and all else is at 0 K.", "Only the nearest neighbours are listed, so longer bonds may be left out.", "The remaining notes are on the crystal's structure and ground state.", "The gap in r²SCAN+rVV10 is typically 20 to 30% too narrow, by our tests."], "caution": "Some of these results are doubtful; see the notes after them.", "values": {"host_band_gap_eV": 1.83, "stable_charges": [1, 0, -1], "transition_levels": [{"charges": "+1/0", "above_valence_band_eV": null, "below_conduction_band_eV": null}, {"charges": "0/-1", "above_valence_band_eV": 0.79, "below_conduction_band_eV": 1.04, "kind": "hole localised at the defect"}], "formation_energy_with_fermi_level_at_valence_band_top_eV": {"+1": 1.08, "0": 1.12, "-1": 1.91}, "formation_energy_with_fermi_level_in_mid_gap_eV": 1.0, "growth_for_these_energies": {"favours_the_defect": "most", "chemical_potentials_from_elements_at_0_K_eV": {"F": -3.84, "Te": -0.21}, "in_equilibrium_with": ["solid CsF from the Materials Project"]}, "unpaired_electrons": {"+1": 0, "0": 1, "-1": 0}, "capture_of_a_carrier": {"charge_before": 0, "captures": "electron", "zero_phonon_line_eV": 1.04, "relaxation_energy_eV": 0.43, "mean_phonon_energy_meV": 9, "huang_rhys_factor": 50.0, "classical_barrier_to_nonradiative_capture_eV": 0.21, "emission_peak_if_radiative_eV": 0.61, "emission_width_at_300_K_eV": 0.35}}, "structure": {"cell": {"a": 6.075, "b": 11.538, "c": 4.993}, "sites": [["Cs", "4g", 0.1645, 0.1379, 0], ["Te", "4h", 0.1374, 0.4024, 0.5]], "relaxed_in": "r²SCAN+rVV10", "starting_structure": "a calculated one from the Materials Project"}, "ground_state": {"method": "r²SCAN+rVV10", "program": "our DFT code", "energy_above_hull_meV_per_atom": 0, "magnetic_order": "none"}, "notes_on_the_results": {"notes": ["Aligned by the mean electrostatic potential, HSE06's valence-band top lies 0.29 eV below r²SCAN+rVV10's, and its conduction-band bottom 0.25 eV above r²SCAN+rVV10's, whose gap is 1.29 eV with the supercell's settings. These values leave out spin–orbit coupling, which narrows the ground state's gap by 0.06 eV. Unless it is said below, a deep level stays put while those edges move, so its depth changes by that edge's shift.", "The level (+1/0) isn't settled, since if the localised hole comes out too deep, it comes out too near the valence band. The crossing (+1/−1) doesn't depend on that, and lies 0.42 eV above the valence-band top. At the level (0/−1) the hole is localised on a pair of Te that were 4.65 Å apart. Its energy is taken from the orbital that it empties, in the distorted cell with that orbital filled, since r²SCAN would spread it out, and moves with the valence-band top from r²SCAN to HSE06.", "At a charge of +1, it has 4 Cs at 2.86 to 3.07 Å and 1 Te at 3.06 Å, where Te had 1 Te at 2.80 Å (of which 1 Te is now 4.79 Å away), and lies 1.7 Å off the site, and one Te atom has moved 1.1 Å away from the defect's site. At a charge of −1, it has 1 Te at 2.84 Å and 4 Cs at 2.87 to 2.90 Å, where Te had 1 Te at 2.80 Å (of which 1 Te is now 4.16 Å away), and lies 1.9 Å off the site. At a charge of 0 the defect has the localised hole. It is shared by two Te, which close from 4.65 to 4.02 Å and hold 60% and 24% of its orbital.", "At a charge of 0 the defect can capture an electron from the conduction-band bottom, which frees 1.04 eV. The atoms then move, by 7.5 amu^½ Å in mass-weighted distance, and give 0.43 eV to phonons, so the emission peaks at 0.61 eV. Of that relaxation, 0.13 eV is the correction for the cell's size, mostly for the ions' polarisation beyond it. The motion and its forces are only those within the cell. By the forces that set off that motion, the phonons' mean energy is 9 meV, and so the Huang–Rhys factor is 50. That makes the band 0.14 eV wide at half its height in the cold, and 0.35 eV at 300 K. The two states' parabolas cross 0.21 eV up, which is the classical barrier to capture without light. Any error in HSE06's gap passes into these energies. Stiff modes rule the phonons' mean energy, so the Huang–Rhys factor is a lower bound. The electron is taken from its band's edge, though by this method it first traps itself in this crystal, by 0.54 eV, which would lower the zero-phonon line by as much. In our tests in GaN, this method's emission peaks were 0.15 to 0.9 eV too low.", "These numbers aren't settled, and are only for information. Counted from the valence-band top, the runs put the level (+1/0) at 0.04 eV.", "The remaining notes are on the crystal's structure and ground state.", "Only estimates put some other structures of this formula higher, so one may still be lower. They rest on stored DFT results in our DFT code's r²SCAN and VASP's r²SCAN, shifted by a fit to the scale of our DFT code's r²SCAN+rVV10. Only the shift depends on structures that a learned potential relaxed."]}, "run_times": {"this_property": ["Our DFT code, r²SCAN single point, 2 runs (8 atoms): 5 s (24 k-points) and 7 s (120 k-points) on 4 vCPUs (AMD EPYC 9R45).", "Our DFT code, r²SCAN single point with band energies, 4 runs (8 atoms): from 5 s (24 k-points, bands at 17 k-points) to 22 s (24 k-points, bands at 71 k-points) on 4 vCPUs, summing to 65 s.", "Our DFT code, HSE06 single point with band energies (8 atoms, 64 k-points, bands at 3 k-points): 1.8 min on 32 vCPUs (AMD EPYC).", "Our DFT code, r²SCAN DFPT Γ-point phonons, permittivity and Born charges with their ground state (8 atoms, 64 k-points, further k-points of its own for the field's response): 3.8 min on 4 vCPUs (Intel Xeon 6975P-C).", "pydefect, finite-size charge corrections, 20 runs: 2 to 4 s each on 4 vCPUs, summing to 50 s.", "Its runs, timed or not, include those on the perfect crystal, and any on an element, but not those behind its hull of competing phases."]}}